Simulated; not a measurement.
{"material": "amorphous SiO₂/largely crystalline HfO₂ with an oxide layer of 50% Dy and 50% Nb", "family": "dipole layers between amorphous silica and largely crystalline hafnia", "design": {"dopant": "Dy", "codopant": "Nb", "share": 50}, "added_cations_1e14_per_cm2": {"Dy": 3.63, "Nb": 3.63}, "method": "Learned potentials made this structure. NEP89 quenched the two films, and PET-MAD relaxed them, and then, with every mass set to 25 u, melted the middle of the stack at 5000 K, held it at 3200 K for 4.5 ps, cooled it to 1400 K in 9 ps and then to 100 K, and relaxed it. r²SCAN in our DFT code at 500 eV (PAW, Γ point, dipole correction) then relaxed it for up to 12 steps, towards 0.12 eV/Å. Atoms tagged 0 stayed where the potentials put them, and those tagged 2 moved as one body. The undoped stacks' and crystalline oxides' values were calculated beforehand in our DFT code, with the same PAW files. A threshold shift is the vacuum step of a blank, which is the same stack with a layer of HfO₂, less this stack's. The learned potential is poor for open 4f shells, so it melted Y in place of Dy, and only the DFT relaxation tells the two apart. There Dy is trivalent, with its 4f electrons held in the core, so their levels are left out of the gap.", "check_against_measurements": "This method missed its check: for six elements, differences between mean shifts were 0.32 V off, where 0.25 was allowed and predicting no change gives 0.44. That supports a large change's direction, and not its size. The other quantities are unchecked. Measured with Dy alone, in other stacks: about −0.25 V from a 1 nm cap, of which an unknown share reached the interface (Van Elshocht et al., Journal of Vacuum Science and Technology B 27, 209, 2009). No measured shift was compared for Nb.", "limits": "There is no silicon channel, gate metal or fixed charge, and the layer was put at the interface by hand. The potentials have no explicit long-range electrostatics. PET-MAD's energies favour large dipoles more than r²SCAN's do, so it probably exaggerates differences between layers. The slab's free faces can set its gap. The melt's height is fixed by an assumed volume for each oxide, which the added thickness mostly repeats.", "note": "This is one small glass. Its step scatters from glass to glass by 0.6 to 1.2 V, depending on the layer, so only the mean of many is a prediction. A state's shares are as our DFT code divides it among the atoms, and another division would give other shares.", "caution": "Some of these results are doubtful; see the notes after them.", "zero_of_the_shifts": "The blank only adds HfO₂ to HfO₂, which should shift nothing, yet its vacuum step lies 0.26 ± 0.05 V from that of the stack with no layer, for an unknown cause. So the zero of these shifts is unsure by about that much, and those from the blank were mostly more negative than the measured ones.", "threshold_shift_of_all_cells_V": {"mean": -0.308, "standard_error": 0.074, "cells": 126, "mean_from_the_stack_with_no_layer": -0.041}, "r2SCAN": {"vacuum_step_hafnia_less_silica_eV": -0.308, "slab_gap_eV": 3.322, "highest_filled_state_shares": {"Si": 0.02, "O": 0.95, "Hf": 0.01, "Nb": 0.01, "Dy": 0.02}, "lowest_empty_state_shares": {"Si": 0.02, "O": 0.33, "Hf": 0.02, "Nb": 0.58, "Dy": 0.04}, "threshold_shift_V": -0.088, "largest_force_left_eV_per_angstrom": 0.112, "dopants": {"Dy": {"effective_coordination_number": 5.94, "oxygen_bond_angstrom": 2.296, "share_of_its_oxygens_on_Si": 0.26, "share_of_its_oxygens_on_Hf": 0.61}, "Nb": {"effective_coordination_number": 4.7, "oxygen_bond_angstrom": 1.937, "share_of_its_oxygens_on_Si": 0.48, "share_of_its_oxygens_on_Hf": 0.43}}, "Si_O_Si_bridges": 41, "oxygens_on_one_Si": 14, "O_O_bonds": 0}, "structure_from_the_learned_potentials": {"cell_angstrom": [10.5, 10.5, 30.0], "elements": "Si O O Si Si Si Si O O Si Si O Si O O O O O O Si O O Si O O O O Si O Si O Si O O O O O O Si O O O Si O Si O Si Si O Si O Si Si O O Si O O O O O O O Si O Si O O O O O O O O O O Hf O O O O O O Hf Hf O Hf Hf Hf Hf O Hf O O Hf Hf Hf O O O O O O Hf Hf O O O O O O O Hf O O Hf O O O O O Hf O Hf O O O O O O O Hf O Hf O Hf Hf O O O Hf O Hf Hf O Nb O O O Dy Nb Dy Nb O O O Dy Nb O O O Dy O O O O O O", "tags": "111001111100101010001101100110101000101010111000011100101001101101110101111211211211111112111211211121221121112122111221211122121221121121112211111111111111111111111111", "positions_angstrom": [[8.634, 1.003, 12.518], [4.215, 4.84, 10.636], [4.324, 7.414, 10.471], [3.596, 3.694, 6.487], [5.059, 10.08, 8.307], [9.266, 3.809, 11.755], [3.339, 6.217, 10.858], [9.671, 10.246, 12.222], [4.347, 0.22, 18.598], [1.398, 7.681, 12.473], [6.963, 6.134, 8.074], [6.933, 4.547, 8.365], [10.081, 9.37, 10.852], [4.485, 0.013, 5.097], [1.949, 0.032, 15.429], [4.47, 0.942, 7.611], [2.684, 6.684, 12.287], [0.477, 1.61, 7.754], [4.698, 9.013, 7.159], [1.615, 8.083, 6.946], [5.401, 7.31, 13.978], [10.138, 5.828, 9.203], [4.222, 6.594, 6.44], [0.192, 4.393, 11.254], [8.139, 3.824, 10.571], [10.227, 4.294, 7.096], [6.672, 10.283, 8.474], [4.885, 8.846, 11.012], [2.344, 3.264, 12.894], [5.058, 1.201, 6.094], [1.975, 0.757, 12.376], [3.952, 9.093, 5.695], [10.102, 10.413, 9.614], [4.401, 7.62, 5.159], [2.312, 8.982, 5.737], [0.42, 6.954, 6.874], [4.399, 1.659, 12.757], [8.428, 6.353, 7.372], [4.272, 3.465, 9.665], [5.656, 6.439, 7.182], [1.006, 8.651, 11.196], [4.059, 3.789, 8.035], [2.958, 2.011, 12.044], [3.279, 2.432, 10.491], [7.248, 3.297, 9.317], [4.502, 2.638, 5.643], [7.608, 0.792, 7.575], [0.862, 3.185, 7.571], [8.03, 2.126, 8.446], [7.525, 7.546, 10.868], [0.07, 6.763, 12.691], [0.813, 4.988, 9.911], [9.959, 5.845, 7.612], [2.048, 3.235, 6.471], [8.967, 8.242, 10.625], [10.395, 0.1, 8.008], [6.99, 6.913, 9.473], [1.39, 3.783, 8.998], [3.802, 5.15, 5.839], [4.467, 9.851, 9.79], [4.338, 9.246, 12.48], [8.996, 0.065, 7.146], [8.875, 6.101, 17.83], [5.034, 8.858, 13.966], [0.916, 9.347, 7.747], [1.779, 3.099, 14.422], [5.765, 2.831, 9.821], [6.483, 8.748, 11.159], [6.688, 1.162, 6.258], [2.017, 6.044, 9.971], [2.917, 7.122, 7.355], [8.901, 4.559, 13.144], [1.648, 0.96, 20.677], [9.989, 9.768, 20.066], [5.878, 1.431, 15.503], [6.819, 0.291, 24.903], [7.052, 6.38, 16.979], [8.437, 0.734, 16.753], [8.749, 6.067, 23.263], [1.479, 3.641, 20.351], [1.862, 1.023, 18.089], [10.013, 4.027, 22.522], [7.587, 5.565, 15.214], [9.063, 0.422, 18.636], [8.007, 9.658, 15.362], [9.818, 5.4, 20.069], [2.517, 10.045, 19.341], [5.39, 6.715, 20.501], [0.204, 2.372, 21.405], [5.346, 5.867, 23.773], [9.281, 7.608, 21.126], [5.717, 2.413, 21.923], [1.578, 8.099, 19.94], [3.659, 9.459, 23.731], [5.635, 9.857, 19.954], [10.374, 5.92, 21.964], [7.685, 7.645, 22.557], [4.126, 2.819, 20.421], [4.624, 8.106, 19.167], [6.706, 5.713, 19.139], [6.731, 4.869, 24.747], [7.068, 3.545, 17.682], [0.451, 7.568, 23.027], [5.579, 9.91, 23.713], [2.889, 7.041, 18.481], [6.619, 8.325, 20.9], [7.493, 2.734, 22.814], [6.463, 5.996, 22.074], [10.036, 9.786, 14.971], [3.881, 10.185, 21.013], [2.071, 2.53, 22.648], [3.939, 5.425, 19.621], [2.823, 0.602, 22.476], [6.144, 7.938, 23.883], [4.271, 4.76, 14.566], [10.062, 7.695, 19.148], [2.852, 6.341, 16.56], [6.464, 0.323, 22.096], [4.705, 4.154, 22.75], [0.557, 2.019, 14.377], [3.592, 6.599, 24.275], [2.924, 4.097, 21.759], [1.336, 4.496, 15.102], [5.457, 3.994, 18.859], [8.627, 9.325, 23.174], [9.971, 0.859, 22.618], [5.189, 5.303, 17.08], [8.984, 2.454, 24.852], [9.859, 9.052, 17.69], [1.92, 5.693, 22.241], [4.539, 1.345, 23.3], [2.496, 2.7, 18.869], [1.555, 8.63, 13.761], [8.261, 0.983, 23.734], [6.743, 3.298, 20.288], [10.259, 9.328, 22.025], [8.385, 4.11, 23.948], [9.468, 2.278, 19.726], [3.992, 7.259, 21.766], [4.152, 2.997, 17.665], [2.542, 7.726, 23.031], [1.538, 9.657, 22.779], [8.533, 4.18, 19.038], [0.311, 5.113, 16.789], [6.644, 3.172, 13.791], [9.143, 6.436, 13.86], [0.875, 6.714, 17.968], [9.564, 3.649, 17.268], [7.138, 1.022, 11.928], [1.039, 8.436, 16.087], [6.057, 1.429, 13.564], [3.897, 0.675, 16.4], [3.585, 4.569, 16.195], [2.541, 8.865, 17.653], [1.889, 4.159, 17.673], [7.166, 8.287, 16.615], [7.876, 2.69, 15.823], [0.934, 0.153, 13.969], [10.254, 6.588, 15.42], [4.206, 9.423, 15.201], [8.278, 1.058, 14.128], [6.119, 5.398, 13.492], [7.269, 0.155, 19.237], [6.404, 9.845, 14.016], [7.567, 6.473, 12.079], [8.391, 8.057, 14.09], [9.519, 2.247, 12.047], [2.968, 2.632, 15.451]]}, "structure_after_r2SCAN": {"cell_angstrom": [10.5, 10.5, 30.0], "elements": "Si O O Si Si Si Si O O Si Si O Si O O O O O O Si O O Si O O O O Si O Si O Si O O O O O O Si O O O Si O Si O Si Si O Si O Si Si O O Si O O O O O O O Si O Si O O O O O O O O O O Hf O O O O O O Hf Hf O Hf Hf Hf Hf O Hf O O Hf Hf Hf O O O O O O Hf Hf O O O O O O O Hf O O Hf O O O O O Hf O Hf O O O O O O O Hf O Hf O Hf Hf O O O Hf O Hf Hf O Nb O O O Dy Nb Dy Nb O O O Dy Nb O O O Dy O O O O O O", "tags": "111001111100101010001101100110101000101010111000011100101001101101110101111211211211111112111211211121221121112122111221211122121221121121112211111111111111111111111111", "positions_angstrom": [[8.69, 0.969, 12.336], [4.237, 4.8, 10.622], [4.375, 7.367, 10.43], [3.596, 3.694, 6.487], [5.059, 10.08, 8.307], [9.335, 3.774, 11.706], [3.373, 6.185, 10.815], [9.721, 10.191, 12.136], [4.463, 0.3, 18.341], [1.416, 7.658, 12.342], [6.963, 6.134, 8.074], [6.933, 4.547, 8.365], [10.14, 9.341, 10.766], [4.485, 0.013, 5.097], [2.074, 0.061, 15.179], [4.47, 0.942, 7.611], [2.707, 6.658, 12.229], [0.477, 1.61, 7.754], [4.698, 9.013, 7.159], [1.615, 8.083, 6.946], [5.528, 7.282, 13.852], [10.152, 5.838, 9.202], [4.222, 6.594, 6.44], [0.251, 4.388, 11.233], [8.175, 3.841, 10.553], [10.227, 4.294, 7.096], [6.672, 10.283, 8.474], [4.912, 8.806, 10.974], [2.425, 3.234, 12.706], [5.058, 1.201, 6.094], [1.975, 0.727, 12.173], [3.952, 9.093, 5.695], [10.118, 10.452, 9.601], [4.401, 7.62, 5.159], [2.312, 8.982, 5.737], [0.42, 6.954, 6.874], [4.426, 1.558, 12.62], [8.428, 6.353, 7.372], [4.307, 3.444, 9.631], [5.656, 6.439, 7.182], [1.069, 8.62, 11.041], [4.059, 3.789, 8.035], [3.002, 1.943, 11.894], [3.314, 2.364, 10.351], [7.272, 3.302, 9.314], [4.502, 2.638, 5.643], [7.608, 0.792, 7.575], [0.862, 3.185, 7.571], [8.03, 2.126, 8.446], [7.583, 7.562, 10.811], [0.077, 6.757, 12.501], [0.84, 5.003, 9.892], [9.959, 5.845, 7.612], [2.048, 3.235, 6.471], [9.004, 8.252, 10.493], [10.395, 0.1, 8.008], [6.984, 6.916, 9.459], [1.39, 3.783, 8.998], [3.802, 5.15, 5.839], [4.464, 9.824, 9.778], [4.354, 9.193, 12.43], [8.996, 0.065, 7.146], [8.959, 6.201, 17.578], [5.121, 8.819, 13.877], [0.916, 9.347, 7.747], [1.859, 3.114, 14.232], [5.8, 2.829, 9.827], [6.512, 8.723, 11.133], [6.688, 1.162, 6.258], [2.062, 6.04, 9.91], [2.917, 7.122, 7.355], [8.982, 4.478, 13.119], [1.852, 1.119, 20.356], [10.224, 9.872, 19.777], [5.99, 1.428, 15.31], [6.973, 0.412, 24.614], [7.106, 6.447, 16.77], [8.547, 0.849, 16.537], [8.903, 6.189, 22.974], [1.634, 3.752, 20.067], [1.988, 1.041, 17.804], [10.167, 4.148, 22.233], [7.629, 5.59, 15.01], [9.232, 0.523, 18.387], [8.088, 9.726, 15.229], [9.916, 5.483, 19.8], [2.642, 10.078, 19.096], [5.536, 6.814, 20.235], [0.367, 2.507, 21.144], [5.5, 5.989, 23.484], [9.425, 7.724, 20.848], [5.861, 2.545, 21.657], [1.736, 8.129, 19.707], [3.813, 9.58, 23.442], [5.774, 9.946, 19.672], [10.528, 6.038, 21.684], [7.839, 7.767, 22.268], [4.293, 2.888, 20.154], [4.749, 8.183, 18.895], [6.809, 5.795, 18.887], [6.885, 4.99, 24.458], [7.153, 3.692, 17.381], [0.605, 7.69, 22.738], [5.733, 10.031, 23.424], [3.016, 7.091, 18.227], [6.768, 8.425, 20.61], [7.647, 2.855, 22.524], [6.632, 6.106, 21.784], [10.115, 9.838, 14.841], [4.026, 10.249, 20.745], [2.225, 2.652, 22.359], [4.05, 5.48, 19.463], [2.977, 0.724, 22.186], [6.298, 8.059, 23.594], [4.353, 4.749, 14.365], [10.157, 7.758, 18.877], [2.862, 6.367, 16.303], [6.618, 0.444, 21.807], [4.859, 4.276, 22.461], [0.616, 2.061, 14.213], [3.746, 6.72, 23.986], [3.09, 4.242, 21.444], [1.463, 4.536, 14.881], [5.559, 4.069, 18.607], [8.781, 9.446, 22.885], [10.125, 0.98, 22.329], [5.193, 5.446, 16.916], [9.137, 2.576, 24.563], [9.927, 9.101, 17.427], [2.073, 5.815, 21.952], [4.693, 1.466, 23.01], [2.628, 2.695, 18.638], [1.567, 8.626, 13.608], [8.415, 1.105, 23.445], [6.908, 3.394, 19.995], [10.415, 9.44, 21.752], [8.539, 4.232, 23.659], [9.626, 2.373, 19.454], [4.164, 7.372, 21.508], [4.265, 3.062, 17.414], [2.696, 7.848, 22.742], [1.691, 9.779, 22.49], [8.633, 4.256, 18.779], [0.445, 5.166, 16.573], [6.69, 3.148, 13.559], [9.172, 6.455, 13.724], [0.987, 6.769, 17.753], [9.66, 3.733, 16.995], [7.206, 0.976, 11.733], [1.15, 8.456, 15.864], [6.123, 1.392, 13.378], [3.989, 0.698, 16.18], [3.636, 4.597, 15.985], [2.654, 8.903, 17.417], [1.994, 4.16, 17.446], [7.218, 8.363, 16.469], [7.994, 2.791, 15.556], [0.966, 0.191, 13.8], [10.361, 6.61, 15.21], [4.31, 9.355, 15.129], [8.34, 1.064, 13.936], [6.171, 5.35, 13.295], [7.453, 0.224, 19.009], [6.47, 9.835, 13.868], [7.697, 6.47, 12.001], [8.481, 8.1, 13.976], [9.604, 2.194, 11.871], [3.046, 2.648, 15.252]]}, "notes_on_the_results": {"known_limit": "Where our DFT code holds a lanthanide's 4f shell in the core, it uses pslibrary's PAW files with an added f projector. That projector was set by agreement with VASP, so a repeat in VASP isn't wholly independent. "}, "run_times": ["melt and quench of 2 cells with the learned potential PET-MAD, 64 runs (168 atoms): 1,987 to 5,715 s each on 4 vCPUs (AMD EPYC, Intel Xeon).", "r²SCAN relaxation in our DFT code, 127 runs (168 atoms): 121 to 622 s each on 16 vCPUs (AMD EPYC, Intel Xeon).", "HSE06 single point in our DFT code, 4 runs (168 atoms): 424 to 1,151 s each on 16 vCPUs (AMD EPYC, Intel Xeon)."]}